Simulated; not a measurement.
{"formula": "La2Zr2O7", "space_group": "Fd-3m", "property": "Seebeck coefficient against doping and temperature", "of": {"carriers": "holes"}, "method": {"name": "Boltzmann equation at a constant relaxation time, on HSE06's bands with spin–orbit coupling, as our own script fitted them to its levels and r²SCAN's", "program": "The DFT code and BoltzTraP2 26.3.1", "known_error": "In our only tests with gaps over 1 eV in r²SCAN, on three oxides and TiCoSb, whose gaps reach 2.2 eV, it fell short of all 14 measured coefficients, typically by a third."}, "notes": ["BoltzTraP2 interpolated the bands from 37 k-points that symmetry leaves distinct, and misses further points near the edges by about 4 meV.", "Each mass is that of one parabolic band with as many holes and the same conductivity or Seebeck coefficient.", "While one sign of carrier conducts, the coefficient depends on how the relaxation time changes with energy, and not on its length. The second set of values has scattering in proportion to the density of states, which in doped crystals missed measurements by more, nearly always falling short, and sometimes had the wrong sign.", "Doping only moves the Fermi level in the static crystal's bands, which is crude at 10²¹ per cm³. Phonon drag and polarons are left out, and whether the crystal can be so doped or so heated isn't calculated.", "The remaining notes are on the crystal's structure and ground state.", "The gap in r²SCAN is typically 20 to 30% too narrow, by our tests."], "caution": "Some of these results are doubtful; see the notes after them.", "structure": {"origin_choice": 2, "cell": {"a": 10.814}, "sites": [["La", "16c", 0, 0, 0], ["Zr", "16d", 0.5, 0.5, 0.5], ["O", "8a", 0.125, 0.125, 0.125], ["O", "48f", 0.4184, 0.125, 0.125]], "relaxed_in": "r²SCAN", "starting_structure": "a measured one from the Crystallography Open Database"}, "values": {"net_doping_per_cm3": [1e+18, 1e+19, 1e+20, 1e+21], "seebeck_coefficient_microvolt_per_K": {"300 K": [714, 516, 321, 140], "600 K": [784, 586, 388, 191], "900 K": [819, 620, 422, 224]}, "seebeck_coefficient_with_scattering_by_density_of_states_microvolt_per_K": {"300 K": [595, 398, 212, 75], "600 K": [722, 524, 328, 145], "900 K": [779, 581, 383, 191]}, "conductivity_over_relaxation_time_1e18_per_ohm_m_s": {"300 K": [0.016, 0.16, 1.5, 13], "600 K": [0.0099, 0.099, 0.98, 8.7], "900 K": [0.0069, 0.069, 0.68, 6.3]}, "fermi_level_below_the_valence_band_top_eV": {"300 K": [-0.14, -0.08, -0.02, 0.06], "600 K": [-0.36, -0.24, -0.12, 0.01], "900 K": [-0.6, -0.42, -0.24, -0.05]}, "conductivity_mass_in_electron_masses": {"300 K": [1.8, 1.8, 1.8, 2.1], "600 K": [2.9, 2.9, 2.9, 3.2], "900 K": [4.1, 4.1, 4.1, 4.5]}, "seebeck_mass_in_electron_masses": {"300 K": [5.5, 5.5, 5.6, 5.5], "600 K": [4.7, 4.7, 4.7, 4.4], "900 K": [4.1, 4.1, 4.1, 3.9]}, "highest_power_factor_over_relaxation_time_1e10_W_per_m_K2_s": {"300 K": 27, "600 K": 32, "900 K": 31}, "doping_at_that_power_factor_per_cm3": {"300 K": 7e+20, "600 K": 1e+21, "900 K": 1e+21}, "seebeck_coefficient_at_that_power_factor_microvolt_per_K": {"300 K": 172, "600 K": 191, "900 K": 224}, "gap_of_these_bands_eV": 5.58}, "ground_state": {"method": "r²SCAN", "program": "dft", "energy_above_hull_meV_per_atom": 0, "magnetic_order": "none"}, "notes_on_the_results": {"notes": ["The bands are r²SCAN's, corrected by a fit to HSE06's own levels at 28 k-points. Near the edges the fit misses a point that is left out of it by about 4 meV, on average.", "The bands have a gap of 5.58 eV, against a gap of 4.53 eV in r²SCAN with spin–orbit coupling. HSE06 places f bands only roughly, so these results would be unreliable if the narrow f bands of La lay near a band edge, which this calculation doesn't tell.", "Within 0.3 eV of their top, the valence bands have maxima at Γ (one valley, shared by 2 bands), at X (3 valleys, shared by 2 bands, 0.03 eV lower), at Γ (one valley, 0.09 eV lower) and at a point near k = (0.61, 0.61, 0) (12 valleys, 0.27 eV lower). Here k is in the reciprocal axes of the conventional cell. Valleys with a barrier of under 15 meV between them count as one.", "The highest power factor is sought among the dopings of 10¹⁷ to 10²¹ per cm³ that give the coefficient the carriers' own sign, and leave the Fermi level within 0.5 eV of the gap. At 600 and 900 K it is still rising at one of those limits.", "The remaining notes are on the crystal's structure and ground state.", "Learned potentials relaxed some other structures of this formula and put them higher, and DFT didn't calculate them, so one may still be lower."]}, "run_times": {"this_property": ["r²SCAN+SOC single point with band energies, 6 runs (22 atoms, 3×3×3 k-mesh): from 37 s (bands at 10 k-points) to 74 s (bands at 35 k-points) on 16 vCPUs (AMD EPYC), summing to 4.7 min.", "Gaussian-process model of a hybrid's correction to the bands, 3 runs: 1 to 2 s each on 4 vCPUs (AMD EPYC), summing to 4 s.", "HSE06+SOC single point with band energies, 3 runs (22 atoms, 16 k-points, light settings): from 4.6 min (bands at 7 k-points) to 13 min (bands at 9 k-points) on 32 vCPUs (AMD EPYC), summing to 29 min.", "BoltzTraP2, band interpolation and Boltzmann transport (22 atoms, 27 bands, 37 irreducible k-points): 6 s on 4 vCPUs (AMD EPYC).", "BoltzTraP2, band interpolation and search for valleys (22 atoms, 27 bands, 37 irreducible k-points): 2 s on 4 vCPUs (AMD EPYC).", "Together these used 17 vCPU-hours."]}}